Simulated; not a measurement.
{"series": "Ions by the loss of I from SiFBrₙI, in the gas", "what_changes": "the number of Br ligands, n", "about": "These values are gathered from the members' own records, and the series may have further members that aren't given here. A pair of members is compared in the methods that have both. The methods disagree on it if two put it in opposite orders, each by more than any stated margin, and it's otherwise too close to tell if one is within that margin. Signs are counted likewise. A percentage is null where the mean size is within the margin. Agreement between methods doesn't show that they're right.", "quantities": [{"quantity": "the threshold at 0 K of dissociative attachment, with the electron on what is lost, in eV", "methods_and_checks": ["A threshold is the least energy that an electron has to bring for the parts at rest, with no barrier or resonance calculated, and a negative one means that the step gives out energy. Single points in PySCF, in a triple-zeta basis with diffuse functions (quadruple zeta for CCSD(T)), on ωB97X-D3(BJ) structures, with a shared spin–orbit shift and, unless the value is vertical, zero-point energy. A member may never have been made. Each ion has the lowest form that any start reached. Other isomers weren't searched for, and may lie lower. Thresholds of attachment aren't checked against measurements."], "members": [{"member": "e⁻ + SiFI → SiF + I⁻", "ωB97M-V": 0.15, "PBE0-D3(BJ)": 0.15, "r²SCAN-D4": 0.13, "B2GP-PLYP-D3(BJ)": 0.15, "CCSD(T)": 0.08}, {"member": "e⁻ + SiFBrI → SiFBr + I⁻", "ωB97M-V": -1.82, "PBE0-D3(BJ)": -1.42, "r²SCAN-D4": -1.36, "B2GP-PLYP-D3(BJ)": -1.54, "CCSD(T)": -1.71}, {"member": "e⁻ + SiFBr2I → SiFBr2 + I⁻", "ωB97M-V": 0.16, "PBE0-D3(BJ)": 0.1, "r²SCAN-D4": -0.01, "B2GP-PLYP-D3(BJ)": 0.17, "CCSD(T)": 0.14}], "agreement": {"margin": 0.05, "all methods": {"on_each_member's_sign": {"agree": 2, "disagree": 0, "too_close_to_tell": 1}, "on_each_pair's_order": {"agree": 2, "disagree": 1}}, "PBE0-D3(BJ) against ωB97M-V": {"on_each_member's_sign": {"agree": 3, "disagree": 0}, "on_each_pair's_order": {"agree": 2, "disagree": 0, "too_close_to_tell": 1}, "mean_difference": 0.113, "mean_absolute_difference_as_percent_of_the_mean_size": 21.6, "mean_absolute_difference_in_changes_between_members_as_percent_of_their_mean_size": 23.2}, "r²SCAN-D4 against ωB97M-V": {"on_each_member's_sign": {"agree": 2, "disagree": 0, "too_close_to_tell": 1}, "on_each_pair's_order": {"agree": 2, "disagree": 0, "too_close_to_tell": 1}, "mean_difference": 0.09, "mean_absolute_difference_as_percent_of_the_mean_size": 30.5, "mean_absolute_difference_in_changes_between_members_as_percent_of_their_mean_size": 31.8}, "B2GP-PLYP-D3(BJ) against ωB97M-V": {"on_each_member's_sign": {"agree": 3, "disagree": 0}, "on_each_pair's_order": {"agree": 2, "disagree": 0, "too_close_to_tell": 1}, "mean_difference": 0.0967, "mean_absolute_difference_as_percent_of_the_mean_size": 13.6, "mean_absolute_difference_in_changes_between_members_as_percent_of_their_mean_size": 14.1}, "CCSD(T) against ωB97M-V": {"on_each_member's_sign": {"agree": 3, "disagree": 0}, "on_each_pair's_order": {"agree": 2, "disagree": 0, "too_close_to_tell": 1}, "mean_difference": 0.00667, "mean_absolute_difference_as_percent_of_the_mean_size": 9.4, "mean_absolute_difference_in_changes_between_members_as_percent_of_their_mean_size": 9.1}}}, {"quantity": "the threshold at 0 K of dissociative ionisation, in eV", "methods_and_checks": ["A threshold is the least energy that an electron has to bring for the parts at rest, with no barrier or resonance calculated, and a negative one means that the step gives out energy. Single points in PySCF, in a triple-zeta basis with diffuse functions (quadruple zeta for CCSD(T)), on ωB97X-D3(BJ) structures, with a shared spin–orbit shift and, unless the value is vertical, zero-point energy. A member may never have been made. Each ion has the lowest form that any start reached. Other isomers weren't searched for, and may lie lower. The check that follows covers only the members that are marked as within it. On 16 measured thresholds of dissociative ionisation (of halomethanes, three hydrides and three carbonyls), ωB97M-V is off by a mean of 0.25 eV (2.1%), which passes the limit of 3% that was set beforehand, as do its trends."], "members": [{"member": "e⁻ + SiFI → SiF⁺ + I + 2 e⁻", "ωB97M-V": 10.24, "PBE0-D3(BJ)": 10.65, "r²SCAN-D4": 10.7, "B2GP-PLYP-D3(BJ)": 10.4, "CCSD(T)": 10.38}, {"member": "e⁻ + SiFBrI → SiFBr⁺ + I + 2 e⁻", "ωB97M-V": 10.98, "PBE0-D3(BJ)": 11.27, "r²SCAN-D4": 11.24, "B2GP-PLYP-D3(BJ)": 11.12, "CCSD(T)": 11.1}, {"member": "e⁻ + SiFBr2I → SiFBr2⁺ + I + 2 e⁻", "ωB97M-V": 10.92, "PBE0-D3(BJ)": 11.07, "r²SCAN-D4": 11.02, "B2GP-PLYP-D3(BJ)": 10.97, "CCSD(T)": 10.96}], "agreement": {"margin": 0.05, "all methods": {"on_each_member's_sign": {"agree": 3, "disagree": 0}, "on_each_pair's_order": {"agree": 3, "disagree": 0}}, "PBE0-D3(BJ) against ωB97M-V": {"on_each_member's_sign": {"agree": 3, "disagree": 0}, "on_each_pair's_order": {"agree": 3, "disagree": 0}, "mean_difference": 0.283, "mean_absolute_difference_as_percent_of_the_mean_size": 2.6, "mean_absolute_difference_in_changes_between_members_as_percent_of_their_mean_size": 35.1}, "r²SCAN-D4 against ωB97M-V": {"on_each_member's_sign": {"agree": 3, "disagree": 0}, "on_each_pair's_order": {"agree": 3, "disagree": 0}, "mean_difference": 0.273, "mean_absolute_difference_as_percent_of_the_mean_size": 2.6, "mean_absolute_difference_in_changes_between_members_as_percent_of_their_mean_size": 48.6}, "B2GP-PLYP-D3(BJ) against ωB97M-V": {"on_each_member's_sign": {"agree": 3, "disagree": 0}, "on_each_pair's_order": {"agree": 3, "disagree": 0}, "mean_difference": 0.117, "mean_absolute_difference_as_percent_of_the_mean_size": 1.1, "mean_absolute_difference_in_changes_between_members_as_percent_of_their_mean_size": 14.9}, "CCSD(T) against ωB97M-V": {"on_each_member's_sign": {"agree": 3, "disagree": 0}, "on_each_pair's_order": {"agree": 3, "disagree": 0}, "mean_difference": 0.1, "mean_absolute_difference_as_percent_of_the_mean_size": 0.9, "mean_absolute_difference_in_changes_between_members_as_percent_of_their_mean_size": 13.5}}}, {"quantity": "the threshold at 0 K of dissociative attachment, with the electron on what remains, in eV", "methods_and_checks": ["A threshold is the least energy that an electron has to bring for the parts at rest, with no barrier or resonance calculated, and a negative one means that the step gives out energy. Single points in PySCF, in a triple-zeta basis with diffuse functions (quadruple zeta for CCSD(T)), on ωB97X-D3(BJ) structures, with a shared spin–orbit shift and, unless the value is vertical, zero-point energy. A member may never have been made. Each ion has the lowest form that any start reached. Other isomers weren't searched for, and may lie lower. Thresholds of attachment aren't checked against measurements."], "members": [{"member": "e⁻ + SiFI → SiF⁻ + I", "ωB97M-V": 2.33, "PBE0-D3(BJ)": 2.17, "r²SCAN-D4": 2.11, "B2GP-PLYP-D3(BJ)": 2.29, "CCSD(T)": 2.19}, {"member": "e⁻ + SiFBrI → SiFBr⁻ + I", "ωB97M-V": 0.27, "PBE0-D3(BJ)": 0.49, "r²SCAN-D4": 0.55, "B2GP-PLYP-D3(BJ)": 0.46, "CCSD(T)": 0.31}, {"member": "e⁻ + SiFBr2I → SiFBr2⁻ + I", "ωB97M-V": 0.0, "PBE0-D3(BJ)": 0.22, "r²SCAN-D4": 0.23, "B2GP-PLYP-D3(BJ)": 0.18, "CCSD(T)": 0.1}], "agreement": {"margin": 0.05, "all methods": {"on_each_member's_sign": {"agree": 2, "disagree": 0, "too_close_to_tell": 1}, "on_each_pair's_order": {"agree": 3, "disagree": 0}}, "PBE0-D3(BJ) against ωB97M-V": {"on_each_member's_sign": {"agree": 2, "disagree": 0, "too_close_to_tell": 1}, "on_each_pair's_order": {"agree": 3, "disagree": 0}, "mean_difference": 0.0933, "mean_absolute_difference_as_percent_of_the_mean_size": 23.1, "mean_absolute_difference_in_changes_between_members_as_percent_of_their_mean_size": 16.3}, "r²SCAN-D4 against ωB97M-V": {"on_each_member's_sign": {"agree": 2, "disagree": 0, "too_close_to_tell": 1}, "on_each_pair's_order": {"agree": 3, "disagree": 0}, "mean_difference": 0.0967, "mean_absolute_difference_as_percent_of_the_mean_size": 28.1, "mean_absolute_difference_in_changes_between_members_as_percent_of_their_mean_size": 21.5}, "B2GP-PLYP-D3(BJ) against ωB97M-V": {"on_each_member's_sign": {"agree": 2, "disagree": 0, "too_close_to_tell": 1}, "on_each_pair's_order": {"agree": 3, "disagree": 0}, "mean_difference": 0.11, "mean_absolute_difference_as_percent_of_the_mean_size": 15.8, "mean_absolute_difference_in_changes_between_members_as_percent_of_their_mean_size": 9.9}, "CCSD(T) against ωB97M-V": {"on_each_member's_sign": {"agree": 2, "disagree": 0, "too_close_to_tell": 1}, "on_each_pair's_order": {"agree": 3, "disagree": 0}, "mean_difference": 0.0, "mean_absolute_difference_as_percent_of_the_mean_size": 10.8, "mean_absolute_difference_in_changes_between_members_as_percent_of_their_mean_size": 10.3}}}]}